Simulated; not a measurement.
{"formula": "Y3PtIn3Sn2", "space_group": "P-62m", "property": "plasma frequency and Fermi velocity", "method": {"name": "r²SCAN", "program": "The DFT code and BoltzTraP2 26.3.1", "known_error": "In our tests on 28 metals, its plasma frequencies missed the measured ones by 13% in the median and were mostly too high, most of all in the magnets Fe and FeSn, at 1.7 and 2.6 times the measured."}, "notes": ["BoltzTraP2 interpolated the bands from 209 irreducible k-points. The sums over the Fermi surface are at 300 K, without spin–orbit coupling. The plasma frequency is Drude's, unscreened. All electrons are taken to have one mean free path λ, which isn't calculated. Correlations that make electrons heavier are left out."], "values": {"plasma_frequency_eV": 3.42, "rms_fermi_velocity_1e5_m_per_s": 4.76, "resistivity_times_mean_free_path_1e-16_ohm_m2": 21.7, "lowest_plasma_frequency_eV": 2.99, "highest_plasma_frequency_eV": 3.61, "resistivity_times_mean_free_path_along_best_axis_1e-16_ohm_m2": 20.0, "resistivity_times_mean_free_path_along_worst_axis_1e-16_ohm_m2": 26.1}, "structure": {"cell": {"a": 7.586, "c": 4.404}, "sites": [["Y", "3f", 0.392, 0, 0], ["Pt", "1a", 0, 0, 0], ["In", "3g", 0.7641, 0, 0.5], ["Sn", "2d", "1/3", "2/3", 0.5]], "relaxed_in": "r²SCAN", "starting_structure": "a calculated one from the Alexandria database"}, "ground_state": {"method": "r²SCAN", "program": "dft", "energy_above_hull_meV_per_atom": 24, "magnetic_order": "none"}, "notes_on_the_results": {"notes": ["The plasma frequency is 3.61 eV in the ab plane and 2.99 along c, with a root mean square of 3.42. On their own k-mesh, these sums have 0.48 states per eV and atom at the Fermi level.", "The resistivity times λ is 20.0 × 10⁻¹⁶ Ω m² in the ab plane and 26.1 along c, with a harmonic mean of 21.7."]}, "run_times": {"this_property": ["r²SCAN single point with band energies, 2 runs (9 atoms, 243 k-points): 19 s (bands at 42 k-points) and 27 s (bands at 96 k-points) on 4 vCPUs (AMD EPYC).", "r²SCAN single point with band energies, 3 runs (9 atoms, 243 k-points): from 16 s (bands at 209 k-points) to 27 s (bands at 320 k-points) on 16 vCPUs (AMD EPYC), summing to 67 s.", "BoltzTraP2, band interpolation and Boltzmann transport, 3 runs (9 atoms, 4 bands): from 4 s (42 irreducible k-points) to 4 s (209 irreducible k-points) on 4 vCPUs (AMD EPYC), summing to 12 s.", "Together these used 22 vCPU-minutes."]}}